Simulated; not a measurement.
{"fragment": "Ru(EtCp)2", "formula": "RuC14H18", "abbreviations": {"EtCp": "ethylcyclopentadienyl, C7H9"}, "face": "Ru(0001)", "about": "Part of a network of reactions for the thermal atomic layer deposition of Ru on itself. The slab was cut from the crystal at rev-vdW-DF2's lattice (a = 2.711, c = 4.276 Å), and is 6.4 Å thick, with its lowest 50% of atoms held. In rev-vdW-DF2's tests of this slab with Cl, CO and an adatom, a finer k-mesh than the energies' moved an energy of adsorption by up to 0.01 eV (0.5%), a wider cell (where the site was the same) by 0.01 eV (0.6%), and more held layers by 0.07 eV (3.3%), where the percentages are of those energies' mean size.", "method": "Plane-wave PAW DFT. rev-vdW-DF2 made the structures and vibrations, from starts that learned potentials proposed, and r²SCAN+rVV10, optB88-vdW and RPBE are single points on those structures. optB88-vdW is close kin to rev-vdW-DF2, so their agreement shows little, and RPBE has no dispersion, so it binds large fragments too weakly. A star marks what is adsorbed. Each fragment is alone in its cell on a clean face, where a film that grows is crowded and rough. Energies are electronic, with no zero-point energy unless they say so. The slab is Ru100, with its lowest 50 atoms held, in a cell of 1.59 nm² by 27.5 Å, with a dipole correction. Its k-mesh is 2×2 shifted for structures and 3×3 shifted for energies, which are extrapolated from a Gaussian smearing of 0.2 eV. Each energy had a search for lower electronic states. rev-vdW-DF2's also tested for a magnet, and the other methods have spin only where it found one. Free molecules and solids were relaxed in rev-vdW-DF2 too, in cells and meshes of their own, and each method has one cutoff for them and the slab. Atoms count as bonded within 1.22 times the sum of their covalent radii plus 0.1 Å, and hollows of different stacking aren't told apart. Wavenumbers are with the slab held still, so by the reduced mass the stretch of a bond to one of its atoms is too low, by up to about half where that atom is much the lighter.", "search": "The learned potential PET-MAD relaxed 64 starts, which were made by bringing the free molecule down onto the face, so a form that lies behind a barrier isn't among them. It then tried 32 changes to the lowest. Another learned potential relaxed 96 more starts. DFT relaxed 4 of the proposed structures. Its metal stayed off the slab. ", "known_errors": ["Against 9 binding energies of H, O and small molecules on Ru, Rh and Ir, derived from measurements, the mean absolute error was 0.33 eV (29% of the mean size) in rev-vdW-DF2, 0.49 (43%) in r²SCAN+rVV10, 0.33 (29%) in optB88-vdW and 0.29 (25%) in RPBE. In rev-vdW-DF2, all of them were too strong. RPBE's error is mostly that of NH₃ and two alkanes, which it binds too weakly or not at all. In rev-vdW-DF2, 7 differences between them of over 0.2 eV (0.61 on average) were 25% off, and 100% had the right sign. So rev-vdW-DF2 missed our pass mark (0.2 eV and 25%, with differences under 50% off and 85% right in sign). Trends between faces are barely tested. No measured case had a halogen, a precursor or a large ligand, or was on Mo or a compound.", "In all 26 whole reactions that were checked against tabulated enthalpies (of metal halides, carbonyls and RuO₄), all four methods put the way from the gaseous precursor to the film too far uphill, by a mean 1.6 to 1.9 eV a molecule (47% to 57% of the mean size). Their spread doesn't show this error, and how it's shared among the steps is unknown.", "A random 75 early fragments were searched again, about three times as hard and from another seed. In rev-vdW-DF2 that found a state over 0.1 eV lower (3% of a mean formation energy) in 6 of them, by at most 0.8 eV. The larger ones among them had had about 50 to 65 starts on PET-MAD, where later ones have 112."], "adsorption_energy_eV": {"reaction": "Ru(EtCp)2(g) → Ru(EtCp)2*", "rev-vdW-DF2": -1.45, "r²SCAN+rVV10": -1.83, "optB88-vdW": -1.45, "RPBE": 0.58, "range": "2.41 eV, 182% of their mean size (0.38 eV without RPBE)", "signs": "differ, but only by RPBE's"}, "formation_energy_eV": {"reaction": "Ru(solid) + 14 CH4(g) → Ru(EtCp)2* + 19 H2(g)", "rev-vdW-DF2": 12.67, "r²SCAN+rVV10": 14.02, "optB88-vdW": 12.66, "RPBE": 16.57, "range": "3.91 eV, 28% of their mean size (1.36 eV without RPBE)", "signs": "agree"}, "desorption": {"about": "Whole, by detailed balance with an ideal gas, assuming that every collision sticks with no barrier, on 15 sites a nm². It may react sooner. The adsorbate's atoms vibrate harmonically on a rigid slab, with imaginary modes and those under 50 cm⁻¹ raised to that, which understates the entropy of what is loosely bound.", "°C": [200, 300, 400], "rev-vdW-DF2_zero_point_change_on_adsorbing_eV": -0.08, "free_energy_of_adsorption_at_10_Pa_eV": {"rev-vdW-DF2": [-0.14, 0.13, 0.41], "r²SCAN+rVV10": [-0.52, -0.24, 0.03], "optB88-vdW": [-0.15, 0.13, 0.41]}, "log10_rate_constant_per_s": {"rev-vdW-DF2": [2.1, 4.8, 6.7], "r²SCAN+rVV10": [-1.9, 1.5, 3.8], "optB88-vdW": [2.1, 4.8, 6.7], "range": [4.0, 3.3, 2.9]}, "unbound_at_this_structure_or_too_weakly_bound_for_a_rate_in": ["RPBE"]}, "in_rev-vdW-DF2": {"bonded": "C to 1 Ru (×3); H to 1 Ru", "bonds_to_the_slab_Å": {"C28–Ru(s)": [2.36], "C30–Ru(s)": [2.38], "H31–Ru(s)": [1.98], "C32–Ru(s)": [2.37]}, "own_bonds_Å": {"C2–C6": 1.53, "Ru1–C9": 2.2, "C6–C9": 1.5, "Ru1–C10": 2.18, "C9–C10": 1.44, "Ru1–C12": 2.17, "C10–C12": 1.43, "Ru1–C14": 2.17, "C12–C14": 1.44, "Ru1–C16": 2.18, "C9–C16": 1.44, "C14–C16": 1.43, "C18–C22": 1.52, "Ru1–C25": 2.21, "C22–C25": 1.5, "Ru1–C26": 2.2, "C25–C26": 1.43, "Ru1–C28": 2.19, "C26–C28": 1.45, "Ru1–C30": 2.23, "C28–C30": 1.49, "C30–H31": 1.14, "Ru1–C32": 2.2, "C25–C32": 1.45, "C30–C32": 1.49}, "bader_charge_e": 0.02, "bader_charges_e": {"Ru1": 0.64, "C2": 0.02, "C6": 0.07, "C9": -0.08, "C10": -0.11, "C12": -0.1, "C14": -0.1, "C16": -0.11, "C18": 0.03, "C22": 0.06, "C25": -0.08, "C26": -0.11, "C28": -0.21, "C30": -0.25, "C32": -0.21}, "work_function_eV": {"clean": 5.29, "with_it": 3.98}, "d_band_centre_of_the_bonded_atoms_when_clean_eV": -1.46, "largest_move_of_a_slab_atom_Å": 0.05, "wavenumbers_cm-1": "22 33 37 49 54 63 88 91 105 127 144 179 195 223 233 252 278 340 362 370 390 410 428 439 460 521 535 578 592 602 616 709 738 756 766 768 808 812 819 831 848 855 878 890 894 899 967 976 1002 1010 1031 1039 1042 1044 1049 1053 1059 1129 1138 1190 1214 1224 1235 1245 1266 1283 1297 1338 1345 1359 1362 1365 1381 1383 1422 1427 1436 1444 1448 1452 1454 2492 2726 2903 2930 2932 2935 2950 2991 2994 3010 3018 3072 3081 3125 3130 3139 3141 3149", "poses_and_their_eV_above_it_on_the_structures_mesh": [["C to 1 Ru (×3); H to 1 Ru", 0.0], ["C to 1 Ru (×3)", 0.02], ["C to 1 Ru (×2); C to 2 Ru; H to 1 Ru", 0.05], ["C to 1 Ru (×3)", 0.1]], "structure_Å": "Ru1 0.00 0.00 4.14; C2 -3.82 0.68 3.92; H3 -3.33 0.06 3.15; H4 -4.64 1.23 3.43; H5 -4.28 -0.01 4.65; C6 -2.84 1.64 4.58; H7 -2.49 2.38 3.84; H8 -3.37 2.23 5.36; C9 -1.65 0.98 5.22; C10 -1.53 -0.39 5.64; H11 -2.30 -1.15 5.53; C12 -0.24 -0.58 6.22; H13 0.15 -1.51 6.64; C14 0.47 0.67 6.16; H15 1.47 0.86 6.51; C16 -0.40 1.63 5.54; H17 -0.16 2.67 5.33; C18 2.78 -2.99 4.13; H19 3.01 -4.02 4.43; H20 3.60 -2.64 3.48; H21 2.77 -2.37 5.04; C22 1.44 -2.94 3.40; H23 0.64 -3.40 4.00; H24 1.51 -3.57 2.48; C25 1.02 -1.57 2.97; C26 1.81 -0.37 2.95; H27 2.83 -0.27 3.29; C28 1.04 0.70 2.36; H29 1.29 1.77 2.41; C30 -0.28 0.15 1.94; H31 -1.23 0.78 1.99; C32 -0.27 -1.27 2.37; H33 -1.15 -1.91 2.44; Ru(s) 1.27 0.88 0.02; Ru(s) -1.48 0.88 0.02; Ru(s) -0.12 -1.50 0.02"}, "run_times": ["a search for a fragment's poses with the learned potential PET-MAD (133 atoms): 593 s on 16 vCPUs (AMD EPYC).", "relaxations with a learned potential, and not DFT (133 atoms): 43 s on one shared H100.", "rev-vdW-DF2 relaxation of a slab, 5 runs (100 to 133 atoms): 82 to 1,096 s each on 16 vCPUs (AMD EPYC).", "rev-vdW-DF2 single point on a slab, with a search for lower electronic states, 2 runs (100 atoms): 43 to 1,062 s each on 16 vCPUs (AMD EPYC).", "r²SCAN+rVV10 single point on a slab, with a search for lower electronic states, 2 runs (100 to 133 atoms): 330 to 406 s each on 16 vCPUs (AMD EPYC).", "optB88-vdW single point on a slab, with a search for lower electronic states, 2 runs (100 to 133 atoms): 94 to 208 s each on 16 vCPUs (AMD EPYC, Intel Xeon).", "RPBE single point on a slab, with a search for lower electronic states, 2 runs (100 to 133 atoms): 73 to 137 s each on 16 vCPUs (AMD EPYC).", "a run of the DFT code that needed more memory (133 atoms): 765 s on 16 vCPUs (AMD EPYC).", "rev-vdW-DF2 single point on a slab, with a search for lower electronic states (133 atoms): 392 s on 32 vCPUs (AMD EPYC).", "rev-vdW-DF2 force constants of an adsorbate by finite differences in the DFT code, 6 runs (133 atoms): 887 to 1,480 s each on 16 vCPUs (AMD EPYC)."]}